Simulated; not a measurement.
{"film": "amorphous In–Ga–Zn oxide (In:Ga:Zn = 1:4:1)", "defect": "two H in an oxygen vacancy", "method": "Plane-wave PAW DFT in VASP 6.6.1, with the potentials In_d, Ga_d_GW, Zn, O and H, at 450 eV, in a periodic amorphous cell of about 72 metal atoms, made self-consistent at the one k-point (¼, ¼, ¼). Each run begins with a rough one in PBEsol, which in a charged cell gives a BRMIX warning, as it starts from neutral atoms. Every run is a single point at a structure that r²SCAN relaxed in our DFT code, in a cell that a learned potential had quenched. A defect's structure is a minimum from a search about one site. It needn't be the lowest there, nor its charge the stable one. The cell has one defect for about 100 O, and a uniform background cancels any charge. Its O are matched to the perfect film's by the least movement, which also names any vacant site, and a distance from the defect is from the nearest of that site and its H. r²SCAN and LAK are meta-GGAs, and HSE06 is a screened hybrid. A shift is a core electron's binding energy, as XPS sees it, less its element's mean in the perfect cell. An initial-state shift has no hole, and is that of the depth of r²SCAN's 1s level, for the metals too. A shift with the hole comes from the cost in total energy of taking an electron from one atom's O 1s, In 3d, Ga 2p or Zn 2p shell and out of the cell, while the valence electrons relax, without spin, and the atoms and the other core electrons are held. That cost less the 1s level's depth is set against its mean over eight O, or two atoms of that metal, drawn at random from the perfect cell, and the difference is added to the initial-state shift. A defect's cell is aligned with the perfect one on the levels of the half of the atoms that lie furthest from the defect. The atoms described are any hydroxyl's O, the nearest metal to any H on metal and, where electrons are trapped, the nearby metal or pair of metals whose spheres gain most s electrons in r²SCAN. Beside an H, those must also match the metals that hold the electrons in our DFT code. If that leaves no O or no metal, the most changed one is added, which is that within 4 Å whose 1s level the defect moves most, up or down. In, Ga and Zn count as bonded to O within 2.65, 2.35 and 2.5 Å, and to H within 2.45, 2.2 and 2.25, and H to O within 1.3.", "film's_making": "The film is modelled by 8 cubic, periodic and stoichiometric cells of 174 atoms, with no surface and no hydrogen of their own. A learned potential cooled each from a melt, at 10 K/ps from 1,900 to 700 K, at no pressure. r²SCAN relaxed the cells to zero pressure, though a cube keeps a shear stress of about 1 GPa, and aged them: it put a vacancy (neutral, and +2) or a proton at each O, or a hydride beside each metal atom, relaxed, undid that and relaxed again, and kept any form that was over 0.04 eV lower with no O–O or metal–metal bond. A wider search can still find lower ones. A sputtered or ALD film isn't made so, and its structure may differ.", "known_errors": "An initial-state shift can have the wrong sign beside a defect: in our first 450 or so defects, r²SCAN's hole added 0.4 to 1.0 eV at a hydroxyl, and took 0.3 to 1.0 eV from a metal with trapped electrons, 0.2 ± 0.1 from a hydride's metal and 0.1 ± 0.2 from an O beside a vacancy. Beside a charged defect that was alone, with no free carriers, the shifts would be roughly 0.2 eV higher for each positive charge and lower for each negative one, which can be 100% of them, and that isn't added. The few drawn atoms leave the zero of the shifts with a hole unsure by about 0.04 eV, or 8% of a shift of 0.5 eV. In five defects' cells, a cutoff of 600 eV or four k-points moved r²SCAN's shifts by at most 0.01 eV, or 2% of their mean size. Between gases, such shifts were within about 5% of those of PySCF with all electrons, though each metal had only two or three gases. No larger cell was tried, and no second code has repeated a film.", "lab_check": "Against hydroxyls' measured O 1s shifts in eight crystalline hydroxides and oxyhydroxides, r²SCAN's were 14% (0.16 eV) off on average, mostly too small, which passes our bar of 25%. LAK's and HSE06's were 12% off. In amorphous InGaZnO₄, ZnGa₂O₄ and ZnAl₂O₄, seven separations of O 1s from a metal's line, less the same in that metal's own oxide, were 92% (0.23 eV) off in r²SCAN, which misses that bar, though the sources themselves scatter by 0.1 to 0.3 eV. The shifts of metal–metal bonds in GaSe and InSe had the right sign and were 33% too small, but are too few for a test. No shift at a vacancy or a hydride was checked.", "series": "XPS shifts: pairs of H in oxygen vacancies in amorphous In–Ga–Zn oxide (In:Ga:Zn = 1:4:1)", "cell": {"name": "cell 4, site 108", "atoms_with_no_defect": "In12 Ga48 Zn12 O102", "side_Å": 12.87, "film's_density_g/cm³": 5.53}, "charge": "+2", "hydrogen_is": "one H on metal and a hydroxyl", "metals_about_the_vacant_site_in_the_perfect_film": "Ga2Zn", "atoms_within_4_Å_of_the_defect_or_described_below,_by_their_numbers_in_this_cell,_xyz_in_Å": "the vacant site: 0.35 0.24 -0.06; H 173: 0.00 0.00 0.00; H 174: -1.03 -0.81 -2.97; O 163: -1.42 -0.14 -2.38; Ga 21: -0.47 -1.49 -0.10; O 150: -0.83 -2.26 -4.30; Ga 34: 0.64 1.08 1.94; Ga 54: -3.18 0.07 -3.14; Zn 63: -0.20 1.38 -2.38; O 152: 2.22 0.31 1.49; O 157: 0.30 -2.41 -1.54; O 103: -2.75 -0.31 -4.86; O 108: -0.94 1.92 1.53; Ga 40: -0.58 -3.42 -2.87; O 97: 0.58 -2.32 1.30; Ga 37: -2.50 -2.12 -5.14; O 168: -2.23 -1.96 0.02; Ga 39: 2.24 -1.55 1.47; O 120: -1.89 -0.70 2.45; Zn 60: 0.69 -1.75 -5.53; O 144: -4.13 -0.94 -1.89; O 95: -0.53 2.17 -4.27; O 93: 1.67 1.33 -2.90; Ga 49: -2.47 0.98 1.97; O 102: -0.98 2.92 -1.53; O 161: 0.91 0.19 -5.58; In 4: -1.18 0.90 -5.92; O 109: -3.31 1.06 0.25; O 141: -2.14 -4.05 -2.19; O 145: 3.14 -2.11 -0.03; O 151: 0.32 0.35 3.62; O 80: 1.79 3.64 -0.36; Ga 57: -3.63 -0.73 -0.16; O 160: 3.76 0.95 -1.43; O 153: -3.71 1.80 -2.86; O 130: -3.92 -2.88 -4.24; Ga 20: 2.12 -2.81 -1.45; Ga 27: 3.02 0.03 -2.86; O 154: 1.04 2.77 2.83; Ga 55: 3.15 2.71 -1.25", "about_this_form": ["A wider search in r²SCAN has since found a lower form at this site and charge.", "The perfect film here is a lower form of the cell, to which the search for this defect led, though the drawn atoms are the first form's."], "atoms": [{"line": "O 1s of atom 163", "is": "a hydroxyl's O", "neighbours_(and_how_many_O_each_metal_has)": "Ga at 1.93 Å (4 O), Zn at 1.95 Å (4 O); H at 0.981 Å", "from_the_defect_Å": 0.98, "in_the_perfect_film": "Ga at 1.82 Å (4 O), Zn at 1.95 Å (4 O), Ga at 2.00 Å (5 O)", "moved_from_there_Å": 0.42, "initial-state_shift_in_r²SCAN_eV": 1.12, "of_which_the_change_from_the_perfect_film_eV": 1.54, "shift_with_the_hole_eV": {"r²SCAN": 1.83, "LAK": 1.97, "HSE06": 1.88}}, {"line": "Ga 2p of atom 21", "is": "the nearest metal to an H on metal", "neighbours": "O at 1.82, 1.87 and 1.94 Å; H at 1.57 Å; nearest metal Ga at 3.14 Å", "from_the_defect_Å": 1.57, "in_the_perfect_film": "O at 1.84, 1.85, 1.87, 2.00 and 2.29 Å; nearest metal Zn at 2.85 Å", "moved_from_there_Å": 0.47, "initial-state_shift_in_r²SCAN_eV": 0.56, "of_which_the_change_from_the_perfect_film_eV": 0.54, "shift_with_the_hole_eV": {"r²SCAN": 0.44, "LAK": 0.45, "HSE06": 0.44}}], "other_atoms_within_4_Å": {"columns": "the atom (and its neighbours), its distance from the defect in Å, its initial-state shift in r²SCAN, and the change in that from the perfect film, in eV", "rows": ["O 150 (Ga2Zn) 1.97 0.39 0.42", "Ga 34 (4 O, was 5 O) 2.19 0.62 0.49", "Ga 54 (4 O) 2.33 0.48 0.41", "Zn 63 (4 O) 2.42 0.66 0.65", "O 152 (InGa2) 2.43 0.52 0.62", "O 157 (Ga3) 2.53 0.71 0.22", "O 103 (InGa2) 2.61 0.26 0.10", "O 108 (Ga3) 2.63 0.40 0.53", "Ga 40 (4 O) 2.64 -0.13 0.20", "O 97 (Ga3) 2.72 0.92 0.79", "Ga 37 (4 O) 2.93 -0.04 0.13", "O 168 (InGa2) 2.97 0.42 0.16", "Ga 39 (4 O) 3.02 0.25 0.33", "O 120 (Ga3) 3.17 -0.01 0.23", "Zn 60 (4 O) 3.22 0.22 0.23", "O 144 (Ga3) 3.29 0.74 0.16", "O 95 (In2GaZn, was In2Ga) 3.30 0.24 0.36", "O 93 (Ga2Zn) 3.31 0.56 0.07", "Ga 49 (4 O) 3.31 0.09 0.22", "O 102 (Ga2Zn) 3.33 0.54 0.12", "O 161 (InGaZn, was InGa2Zn) 3.40 -0.12 -0.04", "In 4 (6 O) 3.41 -0.13 0.05", "O 109 (Ga3) 3.48 0.70 0.10", "O 141 (InGaZn) 3.51 -0.22 0.02", "O 145 (Ga3) 3.65 0.73 0.17", "O 151 (Ga3) 3.65 0.09 0.16", "O 80 (Ga3) 3.70 0.80 0.02", "Ga 57 (4 O) 3.71 0.33 0.07", "O 160 (Ga3) 3.74 0.59 0.02", "O 153 (Ga3) 3.75 0.64 0.10", "O 130 (Ga2Zn) 3.77 -0.23 0.02", "Ga 20 (4 O) 3.79 0.05 0.07", "Ga 27 (4 O) 3.87 0.14 0.00", "O 154 (Ga4) 3.91 1.01 0.23", "Ga 55 (4 O) 3.91 0.24 -0.03"]}, "initial-state_shifts_in_r²SCAN_of_the_cell's_100_O_other_than_a_hydroxyl's": {"mean_change_from_the_perfect_film_of_the_22_within_4_Å_eV": 0.21, "greatest_eV": {"here": 1.01, "at_the_same_sites_in_the_perfect_film": 0.9}, "number_over_+0.8_eV": {"here": 3, "at_the_same_sites_in_the_perfect_film": 2}}, "rough_addition_to_the_shifts_beside_the_defect_if_it_were_alone,_with_no_background_or_free_carriers,_as_a_point_charge_in_the_film's_calculated_static_permittivity_eV": 0.44, "mean_seconds_for_one_hole_on_16_vCPUs,_with_the_last_two_starting_from_r²SCAN's_orbitals": {"the start in PBEsol": 314, "r²SCAN": 504, "LAK": 518, "HSE06": 3082}, "run_times": ["r²SCAN ground state, with core levels and field gradients, in VASP, 2 runs (174 to 175 atoms): 750 to 908 s each on 16 vCPUs (AMD EPYC, Intel Xeon).", "single points with a core hole in r²SCAN, then LAK, then HSE06, in VASP, 2 runs (175 atoms): 2,611 to 6,227 s each on 16 vCPUs (AMD EPYC, Intel Xeon).", "LAK ground state, with core levels and field gradients, in VASP (175 atoms): 900 s on 16 vCPUs (Intel Xeon).", "HSE06 ground state, with core levels and field gradients, in VASP (175 atoms): 3,474 s on 16 vCPUs (AMD EPYC)."]}